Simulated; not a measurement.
{"formula": "GaVO3", "space_group": "P6_3/mmc", "property": "effective masses", "method": {"name": "r²SCAN+U without spin–orbit coupling or phonons, as the bare bands' conductivity masses, averaged over each edge's carriers at 300 K", "program": "The DFT code and BoltzTraP2 26.3.1"}, "notes": ["A carrier's mass is the harmonic mean over directions.", "The distance to the next band is the least at one k-point, among the states within 0.1 eV of the edge.", "A density-of-states mass is that of one band with both spins which would hold as many carriers.", "The moments are held in their order, which a real crystal may have lost at 300 K. Another order, even of nearly the same energy, can halve or double a heavy mass.", "These masses can depend strongly on the U, and with the same U two codes differed by a quarter in one of our tests. Real carriers in such a crystal may hop as small polarons, which are left out.", "Coordinates of k are in the reciprocal axes of the conventional cell.", "The remaining notes are on the crystal's structure and ground state.", "In our tests on oxides, the gap in r²SCAN with a U missed measured ones by 0.5 eV on average, and was about as often too wide as too narrow.", "r²SCAN+U can choose the wrong magnetic order, or give one to a crystal that really has none."], "caution": "Some of these results are doubtful; see the notes after them.", "structure": {"cell": {"a": 3.212, "c": 11.615}, "sites": [["Ga", "2c", "1/3", "2/3", 0.25], ["V", "2a", 0, 0, 0], ["O", "2b", 0, 0, 0.25], ["O", "4f", "1/3", "2/3", 0.0805]], "relaxed_in": "r²SCAN+U (U = 1 eV on V)", "starting_structure": "a calculated one from the Alexandria database"}, "values": {"electron_mass_mₑ": 2.4, "electron_masses_by_direction_mₑ": {"in the ab plane": 3.5, "along c": 1.5}, "electron_density_of_states_mass_mₑ": 2.5, "effective_density_of_conduction_states_at_300_K_per_cm3": 9.9e+19, "conduction_bottom_at": "K", "distance_to_the_next_conduction_band_of_its_spin_eV": 0.15, "distance_to_the_conduction_bottom_of_the_other_spin_eV": 0.56, "hole_mass_mₑ": 4.1, "hole_masses_by_direction_mₑ": {"in the ab plane": 3.0, "along c": 19}, "hole_density_of_states_mass_mₑ": 8.3, "effective_density_of_valence_states_at_300_K_per_cm3": 6e+20, "valence_top_at": "near k = (0.29, 0.26, 0)", "distance_to_the_next_valence_band_of_its_spin_eV": 0.0, "distance_to_the_valence_top_of_the_other_spin_eV": 1.8}, "ground_state": {"method": "r²SCAN+U", "program": "dft", "energy_above_hull_meV_per_atom": 63, "magnetic_order": "ferromagnetic", "kind_of_order_is_decided_in_this_method": false}, "notes_on_the_results": {"notes": ["HSE06 puts the conduction bottom at Γ, so the electrons' masses may differ from these.", "The gap of these bands, 1.31 eV, is well under HSE06's, 2.85, but HSE06 can overstate the gaps of such compounds, so either may be the nearer.", "The remaining notes are on the crystal's structure and ground state.", "The crystal lies 63 meV per atom above another structure of this formula, one from our own calculations in space group C2/c.", "The magnetic order is undecided, since the lowest states are too close to rank with confidence.", "The gap depends on the order: in r²SCAN+U and on the same k-points, another state, with opposed spins and no net moment, has a gap that is 0.09 eV wider."], "on_the_method": {"known_error": "We have no test on magnets or on bands as narrow as its holes', whose masses depend strongly on the functional and the U, and whose real carriers often hop as small polarons."}}, "run_times": {"this_property": ["r²SCAN+U single point with band energies, 5 runs (10 atoms, 576 k-points, spin-polarised): from 10 s (bands at 63 k-points) to 21 s (bands at 320 k-points) on 16 vCPUs, summing to 72 s.", "r²SCAN+U single point with band energies (10 atoms, 576 k-points, bands at 1 k-point, spin-polarised): 34 s on 4 vCPUs (AMD EPYC).", "BoltzTraP2, band interpolation and Boltzmann transport (10 atoms, 6 bands, 293 irreducible k-points): 10 s on 4 vCPUs (AMD EPYC).", "Together these used 22 vCPU-minutes."]}}